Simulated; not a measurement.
{"formula": "NiRu3Al4", "space_group": "Pmmm", "property": "plasma frequency and Fermi velocity", "method": {"name": "r²SCAN", "program": "The DFT code and BoltzTraP2 26.3.1", "known_error": "In our tests on 28 metals, its plasma frequencies missed the measured ones by 13% in the median and were mostly too high, most of all in the magnets Fe and FeSn, at 1.7 and 2.6 times the measured."}, "notes": ["BoltzTraP2 interpolated the bands from 832 irreducible k-points. The sums over the Fermi surface are at 300 K, without spin–orbit coupling. The plasma frequency is Drude's, unscreened. All electrons are taken to have one mean free path λ, which isn't calculated. Correlations that make electrons heavier are left out."], "values": {"plasma_frequency_eV": 5.28, "rms_fermi_velocity_1e5_m_per_s": 5.26, "resistivity_times_mean_free_path_1e-16_ohm_m2": 11.3, "lowest_plasma_frequency_eV": 4.78, "highest_plasma_frequency_eV": 5.75, "resistivity_times_mean_free_path_along_best_axis_1e-16_ohm_m2": 10.1, "resistivity_times_mean_free_path_along_worst_axis_1e-16_ohm_m2": 14.6}, "structure": {"cell": {"a": 3.009, "b": 4.14, "c": 8.295}, "sites": [["Ni", "1a", 0, 0, 0], ["Ru", "1c", 0, 0, 0.5], ["Ru", "2r", 0, 0.5, 0.2397], ["Al", "1f", 0.5, 0.5, 0], ["Al", "1h", 0.5, 0.5, 0.5], ["Al", "2s", 0.5, 0, 0.25]], "relaxed_in": "r²SCAN", "starting_structure": "a calculated one from the Alexandria database"}, "ground_state": {"method": "r²SCAN", "program": "dft", "energy_above_hull_meV_per_atom": 6, "magnetic_order": "none"}, "notes_on_the_results": {"notes": ["The plasma frequency is 5.75 eV along b, 5.27 along a and 4.78 along c, with a root mean square of 5.28. On their own k-mesh, these sums have 0.50 states per eV and atom at the Fermi level.", "The resistivity times λ is 10.1 × 10⁻¹⁶ Ω m² along b, 10.3 along a and 14.6 along c, with a harmonic mean of 11.3."]}, "run_times": {"this_property": ["r²SCAN single point with band energies (8 atoms, 420 k-points, bands at 138 k-points): 16 s on 4 vCPUs (AMD EPYC).", "r²SCAN single point with band energies, 4 runs (8 atoms, 420 k-points): from 11 s (bands at 336 k-points) to 15 s (bands at 320 k-points) on 16 vCPUs (AMD EPYC), summing to 52 s.", "BoltzTraP2, band interpolation and Boltzmann transport, 3 runs (8 atoms, 7 bands): from 8 s (138 irreducible k-points) to 15 s (832 irreducible k-points) on 4 vCPUs (AMD EPYC), summing to 33 s.", "Together these used 17 vCPU-minutes."]}}